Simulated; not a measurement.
{"fragment": "(CH3)2NNH2", "formula": "C2H8N2", "face": "HfN(100)", "about": "Part of a network of reactions for the thermal atomic layer deposition of HfN on itself. The slab was cut from the crystal at rev-vdW-DF2's lattice (a = 4.529 Å), and is 6.9 Å thick, with its lowest 50% of atoms held and Hf and N outermost. In rev-vdW-DF2 it had the lowest surface energy of 6 endings with the film's own formula, of 6 low-index faces that aren't polar, each in its smallest cell. In rev-vdW-DF2's tests of this slab with Cl, CO and an adatom, a finer k-mesh than the energies' moved an energy of adsorption by up to 0.02 eV (1.1%), a wider cell (where the site was the same) by 0.01 eV (0.6%), and more held layers by 0.07 eV (3.0%), where the percentages are of those energies' mean size. Its low work function can bring the program's warning of density in the vacuum, but 7.5 Å more vacuum moved the energies of NH₃, NH₂ and Br by at most 0.001 eV (0.1% of their binding). Vibrations are taken on a rigid slab, so by the reduced mass the stretch of a bond to one of its N, other than H's, can be a quarter or more too low.", "method": "Plane-wave PAW DFT. rev-vdW-DF2 made the structures and vibrations, from starts that learned potentials proposed, and r²SCAN+rVV10, optB88-vdW and RPBE are single points on those structures. optB88-vdW is close kin to rev-vdW-DF2, so their agreement shows little, and RPBE has no dispersion, so it binds large fragments too weakly. A star marks what is adsorbed. Each fragment is alone in its cell on a clean face, where a film that grows is crowded and rough. Energies are electronic, with no zero-point energy unless they say so. The slab is Hf40N40, with its lowest 40 atoms held, in a cell of 1.03 nm² by 25 Å, with a dipole correction. Its k-mesh is 2×2 shifted for structures and 3×3 for energies, which are extrapolated from a Gaussian smearing of 0.2 eV. Each energy had a search for lower electronic states. rev-vdW-DF2's also tested for a magnet, and the other methods have spin only where it found one. Free molecules and solids were relaxed in rev-vdW-DF2 too, in cells and meshes of their own, and each method has one cutoff for them and the slab. Atoms count as bonded within 1.22 times the sum of their covalent radii plus 0.1 Å, and hollows of different stacking aren't told apart. Wavenumbers are with the slab held still, so by the reduced mass the stretch of a bond to one of its atoms is too low, by up to about half where that atom is much the lighter.", "search": "The learned potential PET-MAD relaxed 112 starts, which were made by docking it at random sites. It then tried 64 changes to the lowest. Another learned potential relaxed 144 more starts. DFT relaxed 4 of the proposed structures.", "known_errors": ["Against 9 binding energies of H, O and small molecules on Ru, Rh and Ir, derived from measurements, the mean absolute error was 0.33 eV (29% of the mean size) in rev-vdW-DF2, 0.49 (43%) in r²SCAN+rVV10, 0.33 (29%) in optB88-vdW and 0.29 (25%) in RPBE. In rev-vdW-DF2, all of them were too strong. RPBE's error is mostly that of NH₃ and two alkanes, which it binds too weakly or not at all. In rev-vdW-DF2, 7 differences between them of over 0.2 eV (0.61 on average) were 25% off, and 100% had the right sign. So rev-vdW-DF2 missed our pass mark (0.2 eV and 25%, with differences under 50% off and 85% right in sign). Trends between faces are barely tested. No measured case had a halogen, a precursor or a large ligand, or was on Mo or a compound.", "A random 75 early fragments were searched again, about three times as hard and from another seed. In rev-vdW-DF2 that found a state over 0.1 eV lower (3% of a mean formation energy) in 6 of them, by at most 0.8 eV. The larger ones among them had had about 50 to 65 starts on PET-MAD, where later ones have 112."], "adsorption_energy_eV": {"reaction": "(CH3)2NNH2(g) → (CH3)2NNH2*", "rev-vdW-DF2": -1.43, "r²SCAN+rVV10": -1.62, "optB88-vdW": -1.54, "RPBE": -0.29, "range": "1.33 eV, 109% of their mean size (0.19 eV without RPBE)", "signs": "agree"}, "formation_energy_eV": {"reaction": "2 CH4(g) + 2 NH3(g) → (CH3)2NNH2* + 3 H2(g)", "rev-vdW-DF2": 1.97, "r²SCAN+rVV10": 2.13, "optB88-vdW": 1.84, "RPBE": 3.63, "range": "1.79 eV, 75% of their mean size (0.29 eV without RPBE)", "signs": "agree"}, "desorption": {"about": "Whole, by detailed balance with an ideal gas, assuming that every collision sticks with no barrier, on 15 sites a nm². It may react sooner. The adsorbate's atoms vibrate harmonically on a rigid slab, with imaginary modes and those under 50 cm⁻¹ raised to that, which understates the entropy of what is loosely bound.", "°C": [200, 300, 400], "rev-vdW-DF2_zero_point_change_on_adsorbing_eV": 0.06, "free_energy_of_adsorption_at_10_Pa_eV": {"rev-vdW-DF2": [-0.05, 0.23, 0.5], "r²SCAN+rVV10": [-0.24, 0.03, 0.3], "optB88-vdW": [-0.16, 0.11, 0.38]}, "log10_rate_constant_per_s": {"rev-vdW-DF2": [3.5, 6.0, 7.7], "r²SCAN+rVV10": [1.4, 4.2, 6.2], "optB88-vdW": [2.3, 5.0, 6.8], "range": [2.1, 1.8, 1.5]}, "unbound_at_this_structure_or_too_weakly_bound_for_a_rate_in": ["RPBE"]}, "in_rev-vdW-DF2": {"bonded": "N to 1 Hf (×2)", "bonds_to_the_slab_Å": {"N5–Hf(s)": [2.55], "N10–Hf(s)": [2.54]}, "own_bonds_Å": {"C1–N5": 1.47, "N5–C6": 1.48, "N5–N10": 1.47}, "bader_charge_e": -0.12, "bader_charges_e": {"C1": 0.28, "N5": -0.69, "C6": 0.29, "N10": -0.74}, "work_function_eV": {"clean": 2.87, "with_it": 2.2}, "d_band_centre_of_the_bonded_atoms_when_clean_eV": 1.44, "largest_move_of_a_slab_atom_Å": 0.07, "wavenumbers_cm-1": "76 83 119 162 197 250 278 329 382 418 501 526 782 932 985 1073 1092 1116 1182 1206 1317 1372 1396 1417 1421 1433 1448 1532 2874 2885 2964 2973 3005 3016 3179 3268", "poses_and_their_eV_above_it_on_the_structures_mesh": [["N to 1 Hf (×2)", 0.0], ["N to 1 Hf", 0.29]], "structure_Å": "C1 0.00 0.00 2.94; H2 -0.80 0.49 2.37; H3 0.92 0.61 2.91; H4 -0.32 -0.11 4.00; N5 0.29 -1.31 2.34; C6 1.26 -2.04 3.18; H7 2.20 -1.48 3.18; H8 1.44 -3.04 2.74; H9 0.88 -2.15 4.21; N10 -0.98 -2.05 2.27; H11 -0.71 -3.05 2.18; H12 -1.47 -1.95 3.17; Hf(s) 1.05 -1.08 -0.09; Hf(s) -1.96 -2.07 -0.08"}, "run_times": ["a search for a fragment's poses with the learned potential PET-MAD (92 atoms): 677 s on 16 vCPUs (Intel Xeon).", "relaxations with a learned potential, and not DFT (92 atoms): 19 s on one shared H100.", "rev-vdW-DF2 relaxation of a slab, 5 runs (80 to 92 atoms): 41 to 382 s each on 16 vCPUs (AMD EPYC, Intel Xeon).", "rev-vdW-DF2 single point on a slab, with a search for lower electronic states, 3 runs (80 to 92 atoms): 50 to 641 s each on 16 vCPUs (AMD EPYC, Intel Xeon).", "r²SCAN+rVV10 single point on a slab, with a search for lower electronic states, 2 runs (80 to 92 atoms): 185 to 407 s each on 16 vCPUs (AMD EPYC).", "optB88-vdW single point on a slab, with a search for lower electronic states, 2 runs (80 to 92 atoms): 68 to 107 s each on 16 vCPUs (AMD EPYC).", "RPBE single point on a slab, with a search for lower electronic states, 2 runs (80 to 92 atoms): 60 to 80 s each on 16 vCPUs (AMD EPYC).", "rev-vdW-DF2 force constants of an adsorbate by finite differences in the DFT code, 2 runs (92 atoms): 947 to 1,301 s each on 16 vCPUs (AMD EPYC)."]}